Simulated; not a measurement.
{"formula": "GaV4S8", "space_group": "F-43m", "property": "relaxed structure and ground state", "method": {"name": "revPBE+D3", "program": "dft", "in_general": "The crystal is relaxed with density functional theory in a plane-wave PAW code, using revPBE+D3, with spin. That is revPBE, a GGA functional, with the D3(BJ) correction for dispersion forces. DFT starts from a learned potential's guess (PET-MAD or PET-OMat) where that lies near the starting structure, and from the starting structure too where the guess goes far. A few collinear magnetic orders are tried wherever a moment survives, and the relaxation keeps the starting symmetry unless such an order lowers it. All this is at 0 K, for perfectly ordered crystals, without zero-point energy, spin–orbit coupling or a Hubbard U.", "caveats": ["The ground state's runs didn't search the filling of the open d or f shell, so a state of lower energy, perhaps with a gap, may have been missed."]}, "structure": {"cell": {"a": 9.46}, "sites": [["Ga", "4a", 0, 0, 0], ["V", "16e", 0.3957, 0.3957, 0.3957], ["S", "16e", 0.1371, 0.1371, 0.1371], ["S", "16e", 0.6322, 0.6322, 0.6322]], "relaxed_in": "revPBE+D3", "starting_structure": "a measured one from the Crystallography Open Database", "before_relaxation": {"space_group": "F-43m", "cell": {"a": 9.661}, "sites": [["Ga", "4a", 0, 0, 0], ["V", "16e", 0.394, 0.394, 0.394], ["S", "16e", 0.1358, 0.1358, 0.1358], ["S", "16e", 0.6293, 0.6293, 0.6293]]}}, "values": {"volume_Å3_per_atom": 16.28, "density_g_per_cm3": 4.16, "formation_energy_eV_per_atom": -0.987, "band_gap_eV": 0.0, "magnetic_order": "ferromagnetic", "net_spin_moment_μB_per_formula_unit": 0.99, "largest_atomic_spin_moment_μB": 0.58}, "measured": ["Measured at an unlisted temperature: a = 9.661 Å (Pocha et al., Chemistry of Materials 12, 2882, 2000; COD 4002263). The relaxed volume is 6.1% smaller. In the measured cell, the relaxed fractional coordinates put every atom within 0.05 Å of its measured place."], "notes_on_the_results": {"notes": ["Relaxed GaV₄S₈: space group F-43m, 13 atoms in the primitive cell, 16.28 Å³ per atom, 4.16 g/cm³", "Neighbours: Ga has 4 S at 2.25 Å [GaS₄ tetrahedron]. V has 6 S (3 at 2.27 and 3 at 2.49 Å) and 3 V at 2.79 Å [VS₆ octahedron, angles 75 to 103°]. S1 has 1 Ga at 2.25 Å and 3 V at 2.49 Å. S2 has 3 V at 2.27 Å. The shortest Ga–V distance is 3.99 Å.", "Formation energy: −0.987 eV per atom, from α-Ga (space group Cmce), bcc V (space group Im-3m) and orthorhombic S₈ (space group Fddd).", "Magnetism: ferromagnetic, with a net moment of 0.99 μB per formula unit (μ₀M = 0.055 T). The moments within atomic spheres, whose radii are about 0.4 of each atom's shortest bond and so grow with it, are V 0.58 and −0.15 μB.", "This is the lowest state found from six collinear starts. On the structure relaxed from parallel spins, rougher runs with fewer k-points give the states these energies in meV per magnetic atom, by the share of V–V pairs that are opposed: parallel (1.1 μB on V), 0; none at 2.85 Å, 2/3 at 3.87 Å and 2/3 at 5.84 Å (1.0 μB on V), +24; 2/3 at 2.85 Å, 2/3 at 3.87 Å and 2/3 at 5.84 Å, +34; 2/3 at 2.85 Å, 2/3 at 3.87 Å and 1/3 at 5.84 Å (0.5 μB on V), +35. With each relaxed and with the full k-points, the best other state (2/3 at 2.85 Å, none at 3.87 Å and 2/3 at 5.84 Å) lies 14.9 meV per magnetic atom higher. The list leaves out further states, from +37 up. The atoms that count as magnetic here are half of the V.", "This order strains the crystal by up to 0.6% and shifts atoms by up to 0.04 Å, which is averaged out in the structure above.", "Band gap (revPBE+D3): none, as the valence and conduction bands overlap, by at least 0.06 eV. The density of states at the Fermi level, averaged over about 0.1 eV, is 0.24 per eV per atom. Its spin polarisation is 73%, in favour of the majority spin. It is on the verge of being a half-metal, and isn't counted as one: the minority spin has a gap of 0.15 eV, with the Fermi level within 0.05 eV of its upper edge."]}, "run_times": {"this_calculation": ["revPBE+D3 single point, 5 runs (13 atoms): from 7 s (432 k-points) to 13 s (432 k-points, spin-polarised) on 4 vCPUs (AMD EPYC), summing to 50 s.", "revPBE+D3 single point, 5 runs (spin-polarised): from 10 s (26 atoms, 108 k-points, light settings) to 36 s (13 atoms, 432 k-points) on 16 vCPUs, summing to 1.9 min.", "revPBE+D3 relaxation, 7 runs (spin-polarised): from 7 s (13 atoms, 6×6×6 k-mesh, 6 steps) to 2.5 min (26 atoms, 216 k-points, 9 steps) on 16 vCPUs, summing to 5.8 min.", "revPBE+D3 relaxation (13 atoms, 6×6×6 k-mesh, 5 steps): 10 s on 4 vCPUs (AMD EPYC).", "revPBE+D3 single point (13 atoms, 6×6×6 k-mesh, spin-polarised, light settings): 60 s on 4 vCPUs (AMD EPYC).", "revPBE+D3 single point, 3 runs (spin-polarised): from 51 s (13 atoms, 6×6×6 k-mesh, light settings) to 8.6 min (26 atoms, 216 k-points) on 16 vCPUs, summing to 12 min.", "revPBE+D3 single point with band energies, 4 runs (13 atoms, 432 k-points, spin-polarised): from 25 s (bands at 5 k-points) to 27 s (bands at 22 k-points) on 16 vCPUs, summing to 1.8 min.", "s-dftd3, D3 dispersion energies at several volumes (13 atoms): 1 s on 4 vCPUs (AMD EPYC).", "Together these used 5.9 vCPU-hours."]}}